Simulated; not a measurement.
{"formula": "Rb2AgHg2Cl8", "space_group": "C2/m", "property": "effective masses", "method": {"name": "r²SCAN+rVV10 without spin–orbit coupling or phonons, as the bare bands' conductivity masses, averaged over each edge's carriers at 300 K", "program": "The DFT code and BoltzTraP2 26.3.1"}, "notes": ["A carrier's mass is the harmonic mean over directions.", "The distance to the next band is the least at one k-point, among the states within 0.1 eV of the edge.", "The moments are held in their order, which a real crystal may have lost at 300 K. Another order, even of nearly the same energy, can halve or double a heavy mass.", "Values are capped at 50 mₑ. A heavier mass is only rough, and the interpolation's noise can make it far too light.", "The remaining notes are on the crystal's structure and ground state.", "Without a U, the gap in r²SCAN+rVV10 of a compound with moments on an open d shell can be several times too narrow.", "r²SCAN+rVV10 can choose the wrong magnetic order, or give one to a crystal that really has none."], "caution": "Some of these results are doubtful; see the notes after them.", "values": {"electron_mass_mₑ": 4.7, "electron_masses_by_direction_mₑ": {"along b": 1.6, "along [101]": "over 50", "at 11° from [10−1]": "over 50"}, "electron_density_of_states_mass_mₑ": 9.8, "effective_density_of_conduction_states_at_300_K_per_cm3": 7.7e+20, "distance_to_the_next_conduction_band_of_its_spin_eV": 1.47, "hole_mass_mₑ": 7.6, "hole_masses_by_direction_mₑ": {"along b": 2.6, "at 14° from [101]": "over 50", "at 3° from [10−1]": "over 50"}, "hole_density_of_states_mass_mₑ": 11, "effective_density_of_valence_states_at_300_K_per_cm3": 8.7e+20, "distance_to_the_next_valence_band_of_its_spin_eV": 0.99}, "structure": {"cell": {"a": 11.448, "b": 6.808, "c": 9.508, "beta": 107.69}, "sites": [["Rb", "4i", 0.4017, 0, 0.1739], ["Ag", "2a", 0, 0, 0], ["Hg", "4i", 0.1381, 0, 0.399], ["Cl", "4i", 0.0766, 0, 0.698], ["Cl", "4i", 0.3508, 0, 0.5054], ["Cl", "8j", 0.1428, 0.2489, 0.1387]], "relaxed_in": "r²SCAN+rVV10", "starting_structure": "a calculated one, made by putting other elements into a structure from the Materials Project or the Crystallography Open Database and relaxing it with the learned potential PET-OMat"}, "ground_state": {"method": "r²SCAN+rVV10", "program": "dft", "energy_above_hull_meV_per_atom": 13, "magnetic_order": "antiferromagnetic"}, "notes_on_the_results": {"notes": ["Electrons: 1.60 mₑ along b, 140 along [101] and 390 at 11° from [10−1], with a harmonic mean of 4.71. Their density-of-states mass, with all bands and valleys, is 9.84 mₑ. At the edge's own wavevector, the next band of its spin lies 2.14 eV higher. Among the states within 0.1 eV of the edge, that vertical distance falls to about 1.47 eV.", "Holes: 2.60 mₑ along b, 110 at 14° from [101] and 600 at 3° from [10−1], with a harmonic mean of 7.60. Their density-of-states mass, with all bands and valleys, is 10.6 mₑ. At the edge's own wavevector, the next band of its spin lies 1.08 eV lower. Among the states within 0.1 eV of the edge, that vertical distance falls to about 0.99 eV.", "The gap of these bands, 0.67 eV, is well under HSE06's, 1.67, so their edges may be other states than the real ones, or have other shapes.", "The magnetic cell is twice as large as the crystal's primitive cell. That folds the bands, so the next band can be the same one, brought from another wavevector."], "on_the_method": {"known_error": "We have no test on magnets or on bands as narrow as its electrons' and holes', whose masses depend strongly on the functional, and whose real carriers often hop as small polarons."}}, "run_times": {"this_property": ["r²SCAN+rVV10 single point with band energies, 6 runs (26 atoms, 72 k-points, spin-polarised): from 38 s (bands at 2 k-points) to 3.0 min (bands at 320 k-points) on 16 vCPUs (Intel Xeon), summing to 11 min.", "BoltzTraP2, band interpolation and Boltzmann transport (26 atoms, 4 bands, 567 irreducible k-points): 3 s on 4 vCPUs (AMD EPYC).", "Together these used 2.8 vCPU-hours."]}}